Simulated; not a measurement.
{"formula": "HgIn2S4", "space_group": "Fd-3m", "property": "large polarons", "method": {"name": "r²SCAN, by Fröhlich's model and Feynman's solution of it, from the band masses, the Born charges and the vibrations at Γ", "program": "dft", "known_error": "In our tests on six simple semiconductors and halides, the electrons' coupling lay within 20% of the value that follows from measurements in five (listed by Devreese, arXiv:cond-mat/0004497) and was half of it in CuCl (whose measured phonon we took from memory), and holes, edges of d or f bands and compounds of Pb, Bi or Po weren't tested."}, "notes": ["Spin–orbit coupling is left out. Where an edge is made of the levels of Hg or In, other than s levels, it can change that carrier's mass severalfold, and the other values change with the mass.", "Masses are in electron masses, at the polar phonons' energy from each band edge, and α is the Fröhlich coupling. The model leaves out short-range forces, which can trap a carrier whatever its α.", "Here k is in the reciprocal vectors of the cell that is given."], "caution": "Some of these results are doubtful; see the notes after them.", "structure": {"origin_choice": 2, "cell": {"a": 10.943}, "sites": [["Hg", "8a", 0.125, 0.125, 0.125], ["In", "16d", 0.5, 0.5, 0.5], ["S", "32e", 0.2601, 0.2601, 0.2601]], "relaxed_in": "r²SCAN", "starting_structure": "a measured one from the Crystallography Open Database"}, "values": {"electron_frohlich_coupling": 0.518, "electron_polaron_binding_meV": 15, "electron_polaron_mass_m_e": 0.099, "hole_frohlich_coupling": 1.81, "hole_polaron_binding_meV": 52, "hole_polaron_mass_m_e": 1.4, "mean_longitudinal_polar_phonon_meV": 28}, "ground_state": {"method": "r²SCAN", "program": "dft", "energy_above_hull_meV_per_atom": 0, "magnetic_order": "none"}, "notes_on_the_results": {"notes": ["ε∞ is 7.70 and ε₀ is 18.0, and 1/ε∞ − 1/ε₀, as a mean over directions, is 0.0743. The longitudinal polar modes that screen most lie between 6 and 39 meV. One mean stands for them only roughly.", "Electrons, at Γ: the conductivity mass is 0.090, and α uses ⟨√m⟩² = 0.090. Summed over the polar modes, α is 0.52, and with a mean phonon of 28 meV the length √(ħ/2mω) is 38.9 Å. The polaron is bound by 14.5 meV, and its mass is 0.099.", "Holes, at a point near k = (0.56, 0.56, 0): the conductivity mass is 0.88, and α uses ⟨√m⟩² = 1.1. Summed over the polar modes, α is 1.81, and with a mean phonon of 28 meV the length √(ħ/2mω) is 11.2 Å. The polaron is bound by 51.6 meV, and its mass is 1.4. With the band's anisotropy, the coupling is taken to add to the polaron's mass as α = 2.31 would in a round band. By direction and band, the masses run from about 0.40 to 2.3 or more, so one mass stands for them only roughly.", "With so narrow a calculated gap, ε∞ and a light band's mass can be far off, and the polarons' values with them.", "The remaining notes are on the crystal's structure and ground state.", "Learned potentials relaxed some other structures of this formula and put them higher, and DFT didn't calculate them, so one may still be lower.", "Without spin–orbit coupling, a narrow gap in r²SCAN of a compound of Sb, Te, Hg or Tl can be too wide as well as too narrow."]}, "run_times": {"this_property": ["r²SCAN DFPT Γ-point phonons, permittivity and Born charges with their ground state (14 atoms, 4×4×4 k-mesh, 6×6×6 k-mesh for the density and further k-points of its own for the field's response): 62 s on 16 vCPUs (AMD EPYC).", "r²SCAN single point with band energies, 2 runs (14 atoms, 4×4×4 k-mesh): 9 s (bands at 49 k-points) and 13 s (bands at 106 k-points) on 16 vCPUs (AMD EPYC).", "r²SCAN single point with band energies (14 atoms, 4×4×4 k-mesh, bands at 1 k-point): 9 s on 4 vCPUs (Intel Xeon).", "Together these used 23 vCPU-minutes."]}}